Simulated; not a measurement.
{"step": "Al(N(CH3)2)3I* → Al(N(CH3)2)2I* + N(CH3)2*", "face": "Al₃Sc(111)", "about": "Part of a network of reactions for the thermal atomic layer deposition of Al3Sc on itself. The slab was cut from the crystal at rev-vdW-DF2's lattice (a = 4.094 Å), and is 7.3 Å thick, with its lowest 50% of atoms held and Al and Sc outermost. In rev-vdW-DF2 it had the lowest surface energy of 9 endings of 5 low-index faces that aren't polar, each in its smallest cell, at chemical potentials midway between those of the film's equilibria with its two neighbouring solids. In rev-vdW-DF2's tests of this slab with Cl, CO and an adatom, a finer k-mesh than the energies' moved an energy of adsorption by up to 0.03 eV (2.3%), a wider cell (where the site was the same) by 0.04 eV (2.8%), and more held layers by 0.11 eV (7.6%), where the percentages are of those energies' mean size.", "method": "Plane-wave PAW DFT in our DFT code. rev-vdW-DF2 made the structures and vibrations, from starts that learned potentials proposed, and r²SCAN+rVV10, optB88-vdW and RPBE are single points on those structures. optB88-vdW is close kin to rev-vdW-DF2, so their agreement shows little, and RPBE has no dispersion, so it binds large fragments too weakly. A star marks what is adsorbed. Each fragment is alone in its cell on a clean face, where a film that grows is crowded and rough. Energies are electronic, with no zero-point energy unless they say so. The slab is Al84Sc28, with its lowest 56 atoms held, in a cell of 2.03 nm² by 27.5 Å, with a dipole correction. Its k-mesh is 2×2 shifted for structures and 2×2 shifted for energies, which are extrapolated from a Gaussian smearing of 0.2 eV. Each energy had a search for lower electronic states. rev-vdW-DF2's also tested for a magnet, and the other methods have spin only where it found one. Wavenumbers are with the slab held still, so by the reduced mass the stretch of a bond to one of its atoms is too low, by up to about half where that atom is much the lighter. Reactants and products are each at their lowest found, and apart, from runs that aren't among those timed here. Atoms count as bonded within 1.22 times the sum of their covalent radii plus 0.1 Å, and hollows of different stacking aren't told apart.", "search": "The learned potential PET-MAD began 18 scans and 40 guesses with the bonds half made, and refined the lowest, which it also tried at 24 other places. Another learned potential climbed from 32 copies of the lowest tops. DFT tried 3 of the lowest paths, and a lower one may exist. Moves between sites and conformers are taken to be faster than the step. One calculator jumped between all these structures, which is the likely cause of any warning on its trajectory's energy.", "known_errors": ["Against 15 barriers of small molecules on Ru, Rh, Ir and NiAl, derived from measurements (three are those of functionals that match molecular beams, one of them RPBE), the mean absolute error was 0.41 eV (46% of the mean size) in rev-vdW-DF2, 0.50 (55%) in r²SCAN+rVV10, 0.35 (39%) in optB88-vdW and 0.16 (18%) in RPBE. On average rev-vdW-DF2 put the 7 from the gas 0.56 eV (77%) too low, the 5 splittings on the surface 0.29 eV (31%) too low and the 3 recombinations 0.28 eV (22%) too high. In rev-vdW-DF2, 29 differences between them of over 0.2 eV (0.87 on average) were 58% off, and 86% had the right sign. So rev-vdW-DF2 missed our pass mark (0.2 eV and 25%, with differences under 50% off and 85% right in sign). RPBE met it. Trends between faces are barely tested. No measured case had a halogen, a precursor or a large ligand, or was on Mo or a silicide.", "In all 26 whole reactions that were checked against tabulated enthalpies (of metal halides, carbonyls and RuO₄), all four methods put the way from the gaseous precursor to the film too far uphill, by a mean 1.6 to 1.9 eV a molecule (47% to 57% of the mean size). Their spread doesn't show this error, and how it's shared among the steps is unknown.", "A random 162 steps were searched again on PET-MAD alone, about three times as hard and from another seed. In rev-vdW-DF2 its top was over 0.1 eV lower (about 14% of a typical barrier) in 24, and that much higher in 11. Only 10 of the lower ones were converged saddles that lead to the products, and those were at most 0.5 eV lower.", "As a test of the program alone, VASP made r²SCAN+rVV10 single points on the same structures for 1099 steps of smaller fragments without spin. Its barriers differed from our DFT code's by a mean 0.004 eV (0.6% of their mean size), and by at most 0.03."], "outcome": "The top is a saddle that was converged on DFT's forces, with a negative curvature along its mode. DFT relaxations from its two sides gave the structures before and after it. Those could stop at 0.05 eV/Å, so either may be a shelf and no true minimum.", "top_above_the_reactants_eV": {"rev-vdW-DF2": 0.63, "r²SCAN+rVV10": 0.62, "optB88-vdW": 0.72, "RPBE": 0.67, "range": "0.10 eV, 15% of their mean size (0.10 eV without RPBE)"}, "reaction_energy_eV": {"rev-vdW-DF2": -0.12, "r²SCAN+rVV10": -0.12, "optB88-vdW": -0.06, "RPBE": -0.37, "range": "0.31 eV, 185% of their mean size (0.06 eV without RPBE)", "signs": "agree"}, "rates": {"about": "By transition-state theory, at kT/h over the highest in free energy of the top and the two sides, with no tunnelling, diffusion or count of equivalent paths. Where two fragments meet, a constant is per site, and is to be multiplied by both coverages. The adsorbate's atoms vibrate harmonically on a rigid slab, with imaginary modes and those under 50 cm⁻¹ raised to that, which understates the entropy of what is loosely bound.", "°C": [200, 300, 400], "forward": {"rev-vdW-DF2_zero_point_change_to_the_top_eV": -0.09, "rev-vdW-DF2_prefactor_over_the_top_at_300_°C_per_s": "2.4e+13", "log10_rate_constant_per_s": {"rev-vdW-DF2": [7.6, 8.6, 9.4], "r²SCAN+rVV10": [7.6, 8.7, 9.4], "optB88-vdW": [6.6, 7.8, 8.7], "RPBE": [7.1, 8.3, 9.1], "range": [1.0, 0.9, 0.7], "range_without_RPBE": [1.0, 0.9, 0.7]}}, "backward": {"rev-vdW-DF2_zero_point_change_to_the_top_eV": -0.01, "rev-vdW-DF2_prefactor_over_the_top_at_300_°C_per_s": "1.1e+12", "log10_rate_constant_per_s": {"rev-vdW-DF2": [4.3, 5.6, 6.6], "r²SCAN+rVV10": [4.2, 5.6, 6.5], "optB88-vdW": [3.9, 5.3, 6.3], "RPBE": [1.2, 3.1, 4.4], "range": [3.1, 2.5, 2.2], "range_without_RPBE": [0.4, 0.3, 0.3]}}}, "in_rev-vdW-DF2": {"apart": {"Al(N(CH3)2)3I*": "N to 1 Al (×3)", "Al(N(CH3)2)2I*": "Al to 2 Al and 1 Sc; N to 1 Sc; N to 1 Al", "N(CH3)2*": "N to 1 Al and 1 Sc"}, "along_the_path": {"before": {"eV_against_the_top_on_the_structures_mesh": -0.61, "parting_Al1–N15_Å": 1.96, "bonded": "Al to 2 Al and 1 Sc; N to 1 Al (×2); N to 1 Sc"}, "top": {"eV_against_the_top_on_the_structures_mesh": 0.0, "parting_Al1–N15_Å": 2.59, "bonded": "Al to 2 Al and 1 Sc; N to 1 Al; N to 1 Al and 1 Sc; C to 1 Sc; N to 1 Sc"}, "after": {"eV_against_the_top_on_the_structures_mesh": -0.3, "parting_Al1–N15_Å": 3.54, "bonded": "Al to 2 Al and 1 Sc; N to 1 Al; N to 1 Al and 1 Sc; C to 1 Sc; H to 1 Sc; N to 1 Sc"}}, "at_the_top": {"bonds_to_the_slab_Å": {"Al1–Al(s)": [2.78, 2.85], "Al1–Sc(s)": [3.1], "N6–Al(s)": [2.08], "N15–Al(s)": [2.06], "N15–Sc(s)": [2.63], "C16–Sc(s)": [2.7], "N24–Sc(s)": [2.38]}, "own_bonds_Å": {"Al1–N6": 1.96, "C2–N6": 1.48, "N6–C7": 1.48, "C11–N15": 1.48, "N15–C16": 1.46, "Al1–N24": 1.92, "C20–N24": 1.48, "N24–C25": 1.48, "Al1–I29": 2.61}, "bader_charge_e": -1.29, "bader_charges_e": {"Al1": 2.03, "C2": 0.28, "N6": -1.5, "C7": 0.28, "C11": 0.26, "N15": -1.39, "C16": 0.26, "C20": 0.28, "N24": -1.39, "C25": 0.29, "I29": -0.69}, "work_function_eV": {"clean": 4.43, "with_it": 4.21}, "d_band_centre_of_the_bonded_atoms_when_clean_eV": 1.96, "largest_move_of_a_slab_atom_Å": 0.29, "wavenumbers_cm-1": "132i 35 45 65 92 101 103 131 156 160 176 193 196 197 208 220 236 241 245 266 276 288 295 302 311 333 368 381 429 450 473 516 556 869 882 884 1002 1004 1007 1061 1062 1070 1074 1079 1086 1103 1121 1124 1180 1191 1193 1365 1372 1374 1377 1393 1397 1403 1406 1409 1418 1425 1429 1433 1437 1443 1447 1451 1476 2601 2820 2874 2876 2882 2897 2925 2927 2935 2936 2948 2952 2970 2990 2997 3012 3017 3036", "structure_Å": "Al1 0.00 0.00 2.52; C2 2.53 1.42 2.80; H3 3.15 2.29 2.46; H4 2.57 1.41 3.91; H5 2.99 0.50 2.42; N6 1.14 1.58 2.32; C7 0.63 2.81 2.97; H8 0.51 2.66 4.06; H9 1.34 3.64 2.81; H10 -0.33 3.12 2.54; C11 0.17 -3.28 2.60; H12 0.61 -4.30 2.55; H13 -0.82 -3.32 2.13; H14 0.06 -3.01 3.66; N15 1.04 -2.30 1.91; C16 2.37 -2.41 2.52; H17 2.89 -3.38 2.26; H18 2.30 -2.43 3.62; H19 3.03 -1.58 2.22; C20 -2.62 -0.87 3.00; H21 -2.52 -0.90 4.10; H22 -3.69 -0.81 2.74; H23 -2.24 -1.82 2.60; N24 -1.90 0.29 2.43; C25 -2.47 1.47 3.10; H26 -3.57 1.47 2.98; H27 -2.10 2.41 2.65; H28 -2.24 1.47 4.18; I29 0.41 -0.51 5.05; Sc(s) -1.83 0.39 0.05; Al(s) 0.43 -1.40 0.16; Al(s) 0.96 1.45 0.26; Sc(s) 2.50 -3.33 -0.01"}}, "notes": ["Whatever has over nine atoms other than H is in a wider cell than the rest. Each energy is taken against its own cell's clean slab."], "run_times": ["a search for a fragment's poses with the learned potential PET-MAD (141 atoms): 1,626 s on 16 vCPUs (Intel Xeon).", "a search for a step's saddles with the learned potential PET-MAD (141 atoms): 1,691 s on 16 vCPUs (Intel Xeon).", "rev-vdW-DF2 search for a saddle and its ends in our DFT code, with the learned potential PET-MAD choosing the steps (141 atoms): 1,377 s on 16 vCPUs (AMD EPYC).", "rev-vdW-DF2 relaxation of a slab in our DFT code (112 atoms): 53 s on 16 vCPUs (AMD EPYC).", "rev-vdW-DF2 single point on a slab in our DFT code, with a search for lower electronic states, 3 runs (112 to 141 atoms): 47 to 958 s each on 16 vCPUs (AMD EPYC, Intel Xeon).", "r²SCAN+rVV10 single point on a slab in our DFT code, with a search for lower electronic states, 2 runs (112 to 141 atoms): 153 to 172 s each on 16 vCPUs (AMD EPYC).", "optB88-vdW single point on a slab in our DFT code, with a search for lower electronic states, 2 runs (112 to 141 atoms): 37 to 85 s each on 16 vCPUs (AMD EPYC, Intel Xeon).", "RPBE single point on a slab in our DFT code, with a search for lower electronic states, 2 runs (112 to 141 atoms): 37 to 63 s each on 16 vCPUs (AMD EPYC, Intel Xeon).", "searches for saddles and their ends with a learned potential, and not DFT (141 atoms): 22 s on one shared H100.", "rev-vdW-DF2 force constants of an adsorbate by finite differences in our DFT code, 5 runs (141 atoms): 869 to 2,632 s each on 16 vCPUs (AMD EPYC, Intel Xeon)."]}